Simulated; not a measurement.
{"formula": "Zn", "space_group": "P6_3/mmc", "property": "the optical frequencies, with the atoms that move in each", "method": {"name": "lattice dynamics at Γ, starting from the crystal as relaxed in optB86b-vdW", "program": "VASP 6.6.1", "run_in": "optB86b-vdW", "as_run": ["VASP calculated the vibrations at Γ from displacements in optB86b-vdW, for the relaxed crystal."], "in_general": "The harmonic frequencies at the zone centre of the primitive cell are calculated in the ground state's own method and magnetic order, for a metal or an insulator. They leave out the longitudinal shift, anharmonicity and the rest of the zone, so they can't show that a crystal is stable. Against 15 or more crystals' measurements, r²SCAN's and HSE06's highest frequency was typically 2 or 3% off, more if soft. Our DFT code gives the force constants, or VASP the forces on displaced atoms, from which our own scripts take them. The scripts impose the crystal's symmetry and the acoustic sum rule, and find the modes."}, "notes": ["VASP calculated the vibrations at Γ from displacements in optB86b-vdW, for the relaxed crystal."], "structure": {"cell": {"a": 2.609, "c": 5.026}, "sites": [["Zn", "2c", "1/3", "2/3", 0.25]], "relaxed_in": "optB86b-vdW", "starting_structure": "a measured one from the Crystallography Open Database"}, "values": {"lowest_optical_vibration_at_Γ_in_cm⁻¹": 63, "highest_vibration_at_Γ_without_the_longitudinal_shift_in_cm⁻¹": 132}, "notes_on_the_results": {"notes": ["Optical vibrations at Γ in cm⁻¹: 63 (×2), 132.", "The root mean square of all the frequencies at Γ, with the three acoustic ones as zero, is 65 cm⁻¹."]}, "run_times": {"this_calculation": ["VASP, optB86b-vdW forces in one displaced cell for Γ phonons, 2 runs (2 atoms, 8,125 k-points): 80 s to 5.0 min each on 16 vCPUs (AMD EPYC)."]}}